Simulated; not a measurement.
{"formula": "Y4RhIn", "space_group": "F-43m", "property": "Bader charges", "method": {"name": "r²SCAN, with Bader's analysis of an all-electron density by linearised augmented plane waves (LAPW), on the structure that was relaxed by PAW", "program": "The DFT code, after a first analysis in the DFT code", "known_error": "LAPW is used since a first analysis by PAW showed a very flat density between the atoms. There a small change of the density can create, remove or multiply the electrons outside the atoms, and the DFT code warns that even a small error or strain can change an atom's charge by over 1 e. We give no figure for LAPW's own error, and these values are for one functional, one volume and one k-mesh, and for its default basis. A larger basis can still change or remove a faint maximum."}, "notes": ["Sites are numbered by element in the order of the structure's list, and are given only where an element's atoms differ by 0.05 e or more.", "A Bader charge is not an oxidation state: in a salt it's usually smaller, and in an alloy it also counts how the atoms share the space.", "Our own script averages the atoms' charges, and gives any maximum of the density on a bond between two like atoms of a non-metal or metalloid to those atoms.", "Electrons between the atoms, as in an electride, count as an atom's unless the density has a maximum there."], "values": {"mean_charges_e": {"Y": 1.16, "Rh": -2.79, "In": -1.72}, "charges_of_unlike_sites_e": {"Y1": 1.39, "Y2": 0.92, "Y3": 1.26}, "mean_basin_volumes_Å3": {"Y": 21.2, "Rh": 36.3, "In": 37.5}, "electrons_outside_the_atoms_per_formula_unit": 0.14}, "structure": {"cell": {"a": 13.68}, "sites": [["Y", "16e", 0.0992, 0.0992, 0.0992], ["Y", "24f", 0.3113, 0, 0], ["Y", "24g", 0.56, 0.25, 0.25], ["Rh", "16e", 0.8919, 0.8919, 0.8919], ["In", "16e", 0.3329, 0.3329, 0.3329]], "relaxed_in": "r²SCAN", "starting_structure": "a calculated one from the Alexandria database"}, "ground_state": {"method": "r²SCAN", "program": "dft", "energy_above_hull_meV_per_atom": 0, "magnetic_order": "none"}, "notes_on_the_results": {"notes": ["The density has maxima away from the nuclei, whose 0.14 electrons per formula unit belong to no atom.", "Those maxima are faint: on the way to a nearby nucleus the density falls by at most 0.7%. The charges of a formula unit's atoms add up to the electrons outside the atoms, and so depend on them too.", "A run by PAW on the same build, with a cutoff of 700 eV, has 0.14 electrons per formula unit outside the atoms, and the same charges within 0.02 e."]}, "run_times": {"this_property": ["r²SCAN single point with Bader charges (24 atoms, 5×5×5 k-mesh): 49 s on 4 vCPUs (AMD EPYC).", "r²SCAN all-electron LAPW single point with Bader charges (24 atoms, 5×5×5 k-mesh): 2.3 min on 4 vCPUs (Intel Xeon).", "r²SCAN single point with Bader charges (24 atoms, 5×5×5 k-mesh, 700 eV cutoff): 59 s on 4 vCPUs (Intel Xeon).", "Together these used 16 vCPU-minutes."]}}